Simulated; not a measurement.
{"formula": "Tl2AgF6", "space_group": "P4_2/mnm", "property": "band gap", "method": {"name": "HSE06, without phonons or spin–orbit coupling, but for the values that name the coupling", "program": "dft", "known_error": "In our tests HSE06 closed several narrow gaps, of up to 0.3 eV, and an optical one of 0.75 eV. A zero can also be false where the real crystal has a lower symmetry."}, "notes": ["The calculation keeps the crystal's symmetry, so it could miss a gap that needs orbitals or charges to order, or atoms to pair."], "caution": "The crystal's structure or ground state is in some doubt; see the notes after the results.", "values": {"band_gap_eV": 0.0, "band_gap_with_spin_orbit_eV": 0.0}, "structure": {"cell": {"a": 5.289, "c": 10.939}, "sites": [["Tl", "4e", 0, 0, 0.3341], ["Ag", "2a", 0, 0, 0], ["F", "4f", 0.3127, 0.3127, 0], ["F", "8j", 0.2986, 0.2986, 0.3215]], "relaxed_in": "r²SCAN", "starting_structure": "a calculated one from the Alexandria database"}, "ground_state": {"method": "r²SCAN", "program": "dft", "energy_above_hull_meV_per_atom": 82, "band_gap_eV": 0.0, "band_gap_with_spin_orbit_eV": 0.0, "magnetic_order": "none"}, "notes_on_the_results": {"notes": ["When HSE06 is made self-consistent with spin–orbit coupling, there is still no gap.", "The remaining notes are on the crystal's structure and ground state.", "In our runs, under 1% of the halogen-rich crystals that began from a measured structure were metals without moments. So the real crystal may distort, split its valences or take moments, and have a gap, though HSE06 seldom opened one in such a metal's own structure."]}, "run_times": {"this_property": ["HSE06 single point with band energies (18 atoms, 75 k-points, bands at 8 k-points): 43 s on 16 vCPUs (Intel Xeon).", "HSE06 single point (18 atoms, 75 k-points): 39 s on 16 vCPUs (Intel Xeon).", "r²SCAN+SOC single point with band energies (18 atoms, 100 k-points, with a search for the band edges over many further k-points): 19 s on 16 vCPUs (Intel Xeon).", "HSE06+SOC single point with band energies (18 atoms, 75 k-points, bands at 3 k-points): 3.8 min on 32 vCPUs (Intel Xeon).", "Together these used 2.5 vCPU-hours."]}}